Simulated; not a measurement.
{"series": "Mg in Si", "what_changes": "the dopant's concentration, and with it the shape of its ordered array", "about": "These values are gathered from the members' own records, and the series may have further members that aren't given here. A pair of members is compared in the methods that have both. The methods disagree on it if two put it in opposite orders, each by more than any stated margin, and it's otherwise too close to tell if one is within that margin. Signs are counted likewise. A percentage is null where the mean size is within the margin. Agreement between methods doesn't show that they're right.", "quantities": [{"quantity": "the lattice's mean linear strain over the dopants' density, in Å³", "methods_and_checks": ["r²SCAN in VASP 6.6.1 (our patched build): the stress of an ordered supercell, relaxed at the undoped lattice, over the host's stiffness. Against measured lattices, for 17 dopants in Si, Ge, diamond, GaAs, GaSb and two oxides, the median error in the strain over the dopants' density was 0.25 Å³, or 9%, with every sign right, which passed our check. In those oxides, Nb's in SrTiO₃ was 1% too large, and Sn's in In₂O₃ 37% too small. It has no layered host."], "members": [{"member": "0.781% of the Si sites (3.9×10²⁰ cm⁻³)", "note": "In r²SCAN, TASK and LAK it has a moment. In r²SCAN, TASK and LAK its carriers are neither clearly free nor clearly bound. In r²SCAN, TASK and LAK a band edge isn't well defined.", "r²SCAN": 3.78}, {"member": "1.56% of the Si sites (7.7×10²⁰ cm⁻³)", "note": "In HSE06, r²SCAN, TASK and LAK it has a moment. In HSE06, r²SCAN, TASK and LAK its carriers are neither clearly free nor clearly bound. In HSE06, r²SCAN, TASK and LAK a band edge isn't well defined.", "r²SCAN": 3.77}, {"member": "3.12% of the Si sites (1.5×10²¹ cm⁻³)", "note": "In HSE06 it has a moment. In HSE06, r²SCAN, TASK and LAK its carriers are neither clearly free nor clearly bound. In HSE06, r²SCAN, TASK and LAK a band edge isn't well defined.", "r²SCAN": 3.59}]}]}